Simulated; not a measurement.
{"formula": "K3AsSe3", "space_group": "P2_13", "property": "phonon spectrum", "method": {"name": "harmonic phonons by finite displacements in r²SCAN+rVV10", "program": "The DFT code for the forces and phonopy 4.13 for the interpolation, with our own scripts for the force constants and sums", "known_error": "In our tests of r²SCAN on insulators without moments, the highest optical frequency at Γ, without any longitudinal shift, was typically 1.3% from the measured one (91 crystals) and the entropy at 298 K 1.2% (62), with nine in ten within about 6 and 4%, but one soft polar mode was 30% too low."}, "notes": ["The force constants are from frozen waves at 4 distinct wavevectors, on a superlattice that is at least 19 Å across.", "The LO–TO splitting is from Born charges and ε∞ found by perturbation theory with r²SCAN.", "The optical frequencies at Γ are without the shift of the longitudinal modes.", "The sums over the modes are given whether or not the crystal survives to each temperature, and leave out anharmonicity and thermal expansion.", "An instability between the calculated wavevectors could be missed, as could a weak one to a uniform strain.", "The Debye temperature is that of a Debye spectrum with the same mean frequency, and can lie far from the usual one, which rests on the sound waves.", "The dispersion's lines are in the reciprocal axes of the conventional cell, and run from Γ up to the wave that doubles the primitive cell. A point with * is interpolated, which is least sure for the lowest branches, and can make a real mode imaginary. At ζ = 0 the longitudinal modes have their shift for that direction.", "The remaining notes are on the crystal's structure and ground state.", "The gap in r²SCAN+rVV10 is typically 20 to 30% too narrow, by our tests."], "structure": {"cell": {"a": 9.635}, "sites": [["K", "4a", 0.0755, 0.0755, 0.0755], ["K", "4a", 0.3139, 0.3139, 0.3139], ["K", "4a", 0.8188, 0.8188, 0.8188], ["As", "4a", 0.5248, 0.5248, 0.5248], ["Se", "12b", 0.0045, 0.2123, 0.3977]], "relaxed_in": "r²SCAN+rVV10", "starting_structure": "a calculated one from the Materials Project"}, "values": {"has_imaginary_modes": false, "highest_frequency_cm-1": 253, "optical_frequencies_at_gamma_cm-1": [37, 37, 43, 43, 43, 44, 46, 46, 46, 51, 51, 51, 55, 59, 59, 73, 73, 73, 75, 75, 75, 77, 77, 81, 81, 81, 84, 84, 84, 89, 93, 93, 93, 96, 96, 100, 100, 100, 104, 104, 104, 116, 116, 116, 129, 129, 129, 130, 134, 134, 134, 137, 139, 139, 148, 148, 148, 150, 150, 152, 152, 152, 155, 155, 155, 163, 163, 163, 164, 234, 234, 238, 238, 238, 239, 239, 239, 246, 250, 250, 250], "highest_longitudinal_frequency_at_gamma_cm-1": 253, "frequencies_at_zone_boundary_cm-1": {"X": [25, 25, 27, 27, 37, 37, 42, 42, 47, 47, 50, 50, 53, 53, 57, 57, 61, 61, 65, 65, 72, 72, 76, 76, 79, 79, 82, 82, 84, 84, 87, 87, 91, 91, 93, 93, 96, 96, 100, 100, 103, 103, 109, 109, 114, 114, 121, 121, 129, 129, 130, 130, 134, 134, 137, 137, 141, 141, 144, 144, 150, 150, 154, 154, 155, 155, 160, 160, 164, 164, 168, 168, 233, 233, 236, 236, 239, 239, 245, 245, 249, 249, 251, 251], "M": [28, 28, 31, 31, 38, 38, 46, 46, 47, 47, 49, 49, 55, 55, 60, 60, 60, 60, 66, 66, 71, 71, 73, 73, 81, 81, 84, 84, 84, 84, 86, 86, 93, 93, 93, 93, 97, 97, 99, 99, 105, 105, 108, 108, 114, 114, 121, 121, 126, 126, 126, 126, 133, 133, 135, 135, 140, 140, 143, 143, 152, 152, 153, 153, 160, 160, 162, 162, 166, 166, 167, 167, 232, 232, 233, 233, 243, 243, 243, 243, 250, 250, 251, 251], "R": [34, 34, 34, 34, 39, 39, 39, 39, 55, 55, 55, 55, 55, 55, 55, 55, 60, 60, 60, 60, 74, 74, 74, 74, 80, 80, 80, 80, 85, 85, 85, 85, 97, 97, 97, 97, 99, 99, 99, 99, 108, 108, 108, 108, 116, 116, 116, 116, 124, 124, 124, 124, 133, 133, 133, 133, 137, 137, 137, 137, 158, 158, 158, 158, 162, 162, 162, 162, 166, 166, 166, 166, 230, 230, 230, 230, 243, 243, 243, 243, 251, 251, 251, 251]}, "dispersion_cm-1": {"(ζ, 0, 0)": {"ζ = 0": [0, 0, 0, 37, 37, 43, 43, 44, 45, 46, 46, 46, 51, 51, 51, 55, 59, 59, 73, 73, 74, 75, 75, 75, 77, 77, 81, 81, 81, 84, 84, 86, 89, 93, 93, 96, 96, 98, 100, 100, 104, 104, 104, 105, 116, 116, 118, 129, 129, 129, 130, 134, 134, 136, 137, 139, 139, 148, 148, 149, 150, 150, 152, 152, 152, 155, 155, 157, 163, 163, 164, 170, 234, 234, 238, 238, 239, 239, 239, 246, 249, 250, 250, 253], "ζ = 1/4*": [14, 14, 25, 34, 35, 40, 40, 42, 46, 46, 49, 50, 51, 52, 55, 55, 59, 62, 69, 71, 71, 74, 75, 77, 78, 80, 81, 81, 82, 83, 86, 88, 91, 91, 94, 94, 95, 98, 99, 100, 101, 104, 106, 109, 114, 117, 117, 126, 128, 130, 130, 132, 133, 136, 137, 138, 140, 144, 145, 147, 150, 150, 153, 154, 155, 155, 158, 159, 163, 164, 165, 170, 233, 235, 235, 237, 239, 239, 242, 245, 249, 249, 250, 252], "ζ = 1/2": [25, 25, 27, 27, 37, 37, 42, 42, 47, 47, 50, 50, 53, 53, 57, 57, 61, 61, 65, 65, 72, 72, 76, 76, 79, 79, 82, 82, 84, 84, 87, 87, 91, 91, 93, 93, 96, 96, 100, 100, 103, 103, 109, 109, 114, 114, 121, 121, 129, 129, 130, 130, 134, 134, 137, 137, 141, 141, 144, 144, 150, 150, 154, 154, 155, 155, 160, 160, 164, 164, 168, 168, 233, 233, 236, 236, 239, 239, 245, 245, 249, 249, 251, 251]}, "(ζ, ζ, 0)": {"ζ = 0": [0, 0, 0, 37, 37, 43, 43, 44, 45, 46, 46, 46, 51, 51, 51, 55, 59, 59, 73, 73, 74, 75, 75, 75, 77, 77, 81, 81, 81, 84, 84, 86, 89, 93, 93, 96, 96, 98, 100, 100, 104, 104, 104, 105, 116, 116, 118, 129, 129, 129, 130, 134, 134, 136, 137, 139, 139, 148, 148, 149, 150, 150, 152, 152, 152, 155, 155, 157, 163, 163, 164, 170, 234, 234, 238, 238, 239, 239, 239, 246, 249, 250, 250, 253], "ζ = 1/4*": [19, 19, 32, 32, 34, 39, 41, 43, 46, 47, 49, 50, 53, 53, 54, 56, 59, 63, 66, 69, 72, 73, 73, 76, 80, 80, 81, 82, 82, 83, 87, 88, 91, 92, 93, 95, 95, 98, 99, 100, 102, 105, 106, 110, 114, 116, 119, 125, 127, 128, 129, 130, 132, 134, 137, 138, 139, 142, 145, 146, 149, 152, 152, 154, 157, 158, 159, 161, 164, 165, 166, 169, 232, 234, 234, 235, 240, 241, 242, 245, 249, 250, 250, 252], "ζ = 1/2": [28, 28, 31, 31, 38, 38, 46, 46, 47, 47, 49, 49, 55, 55, 60, 60, 60, 60, 66, 66, 71, 71, 73, 73, 81, 81, 84, 84, 84, 84, 86, 86, 93, 93, 93, 93, 97, 97, 99, 99, 105, 105, 108, 108, 114, 114, 121, 121, 126, 126, 126, 126, 133, 133, 135, 135, 140, 140, 143, 143, 152, 152, 153, 153, 160, 160, 162, 162, 166, 166, 167, 167, 232, 232, 233, 233, 243, 243, 243, 243, 250, 250, 251, 251]}, "(ζ, ζ, ζ)": {"ζ = 0": [0, 0, 0, 37, 37, 43, 43, 44, 45, 46, 46, 46, 51, 51, 51, 55, 59, 59, 73, 73, 74, 75, 75, 75, 77, 77, 81, 81, 81, 84, 84, 86, 89, 93, 93, 96, 96, 98, 100, 100, 104, 104, 104, 105, 116, 116, 118, 129, 129, 129, 130, 134, 134, 136, 137, 139, 139, 148, 148, 149, 150, 150, 152, 152, 152, 155, 155, 157, 163, 163, 164, 170, 234, 234, 238, 238, 239, 239, 239, 246, 249, 250, 250, 253], "ζ = 1/4*": [23, 24, 32, 35, 36, 38, 41, 43, 47, 47, 50, 52, 53, 54, 54, 57, 59, 63, 66, 67, 72, 73, 73, 75, 79, 80, 81, 82, 82, 85, 87, 88, 91, 93, 93, 95, 97, 97, 99, 101, 101, 105, 107, 110, 113, 116, 120, 124, 126, 127, 128, 129, 132, 133, 135, 137, 138, 140, 142, 144, 151, 152, 155, 156, 158, 159, 160, 162, 164, 165, 166, 168, 232, 232, 233, 234, 241, 242, 242, 245, 250, 250, 250, 252], "ζ = 1/2": [34, 34, 34, 34, 39, 39, 39, 39, 55, 55, 55, 55, 55, 55, 55, 55, 60, 60, 60, 60, 74, 74, 74, 74, 80, 80, 80, 80, 85, 85, 85, 85, 97, 97, 97, 97, 99, 99, 99, 99, 108, 108, 108, 108, 116, 116, 116, 116, 124, 124, 124, 124, 133, 133, 133, 133, 137, 137, 137, 137, 158, 158, 158, 158, 162, 162, 162, 162, 166, 166, 166, 166, 230, 230, 230, 230, 243, 243, 243, 243, 251, 251, 251, 251]}}, "density_of_states": {"bin_width_cm-1": 20, "percent_of_modes": [1, 7, 13, 10, 17, 9, 13, 10, 7, 0, 0, 5, 9]}, "mean_frequency_cm-1": 119, "mean_frequency_by_element_cm-1": {"K": 111, "As": 164, "Se": 112}, "debye_temperature_of_the_mean_frequency_K": 228, "widest_gap_cm-1": 60, "branch_groups": [{"branches": 72, "range_cm-1": [0, 170], "kinetic_energy_percent": {"K": 50, "Se": 43}}, {"branches": 12, "range_cm-1": [230, 253], "kinetic_energy_percent": {"As": 55, "Se": 43}}], "zero_point_energy_meV_per_atom": 22.1, "vibrational_free_energy_meV_per_atom": {"50 K": 21, "100 K": 14, "200 K": -14, "298 K": -53, "600 K": -218, "1000 K": -496}, "vibrational_entropy_J_per_K_mol_atoms": {"50 K": 7.8, "100 K": 18.7, "200 K": 33.7, "298 K": 43.1, "600 K": 60.2, "1000 K": 72.9}, "isochoric_heat_capacity_J_per_K_mol_atoms": {"50 K": 11.9, "100 K": 19.2, "200 K": 23.2, "298 K": 24.1, "600 K": 24.7, "1000 K": 24.9}, "isochoric_specific_heat_at_298_K_J_per_g_K": 0.393, "mean_on_site_force_constant_N_per_m": {"K": 32, "As": 155, "Se": 79}, "rms_displacement_along_one_axis_at_298_K_Å": {"K": 0.168, "As": 0.154, "Se": 0.156}, "rms_displacement_along_one_axis_at_0_K_Å": {"K": 0.068, "As": 0.05, "Se": 0.053}}, "ground_state": {"method": "r²SCAN+rVV10", "program": "dft", "energy_above_hull_meV_per_atom": 0, "magnetic_order": "none"}, "notes_on_the_results": {"notes": ["The zone's boundary is listed only where a wave doubles the cell. The softest mode there has 57% of its kinetic energy on Se, 22% on K and 21% on As, and moves the atoms mostly across the wavevector."]}, "run_times": {"this_property": ["r²SCAN+rVV10 single point (28 atoms, 32 k-points): 68 s on 4 vCPUs (Intel Xeon).", "r²SCAN+rVV10 single point, 63 runs: from 16 s (28 atoms, 32 k-points) to 1.9 min (56 atoms, 16 k-points) on 16 vCPUs, summing to 54 min.", "r²SCAN DFPT permittivity and Born charges with their ground state (28 atoms, 3×3×3 k-mesh, further k-points of its own for the field's response): 2.0 min on 4 vCPUs (Intel Xeon 6975P-C).", "phonopy, phonon spectrum and thermal properties from given force constants (28 atoms): 3 s on 4 vCPUs (AMD EPYC).", "phonopy, phonon density of states from given force constants (28 atoms): 2 s on 4 vCPUs (AMD EPYC).", "phonopy, phonon dispersion from given force constants (28 atoms): 2 s on 4 vCPUs (AMD EPYC).", "Together these used 15 vCPU-hours."]}}